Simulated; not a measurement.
{"step": "SiH4* → SiH3* + H*", "covered_by": "N(CH3)2*, 5 in the cell, or 3.7 a nm²", "face": "C54-TiSi₂(111)", "about": "Part of a network of reactions for the thermal atomic layer deposition of TiSi2 on itself. The slab was cut from the crystal at rev-vdW-DF2's lattice (a = 4.805, b = 8.267, c = 8.541 Å), and is 6.9 Å thick, with its lowest 42% of atoms held and Si outermost. In rev-vdW-DF2 it had the lowest surface energy of 26 endings of 9 low-index faces that aren't polar, each in its smallest cell, at chemical potentials midway between those of the film's equilibria with its two neighbouring solids. In rev-vdW-DF2's tests of this slab with Cl, CO and an adatom, a finer k-mesh than the energies' moved an energy of adsorption by up to 0.01 eV (1.1%), a wider cell (where the site was the same) by 0.006 eV (0.5%), and more held layers by 0.04 eV (3.5%), where the percentages are of those energies' mean size. The film is taken to be this form of the crystal, though it may grow in another, or be amorphous.", "method": "Plane-wave PAW DFT in our DFT code. rev-vdW-DF2 made the structures and vibrations, from starts that learned potentials proposed, and r²SCAN+rVV10, optB88-vdW and RPBE are single points on those structures. optB88-vdW is close kin to rev-vdW-DF2, so their agreement shows little. RPBE has no dispersion, so it binds large fragments too weakly, to the slab and to each other. A star marks what is adsorbed. Energies are electronic, with no zero-point energy unless they say so. PET-MAD ran with D3 dispersion. The slab is Ti24Si48, with its lowest 30 atoms held, in a cell of 1.36 nm² by 25 Å, with a dipole correction. Its k-mesh is 2×2 shifted for structures and 3×3 for energies, which are extrapolated from a Gaussian smearing of 0.2 eV. Each energy had a search for lower electronic states. rev-vdW-DF2's also tested for a magnet, and the other methods have spin only where it found one. In a bond or a structure the slab's atoms are marked (s) and the layer's (l), and z is from the slab's highest atom under the layer alone. Atoms count as bonded within 1.22 times the sum of their covalent radii plus 0.1 Å, and hollows of different stacking aren't told apart. Wavenumbers are with the slab held still, so by the reduced mass the stretch of a bond to one of its atoms is too low, by up to about half where that atom is much the lighter. The layer is held still too, so the stretch of a heavy atom's bond to one of its light atoms can be several times too low. The layer's copies are spectators, and whatever the equation names is added to them. Every structure has that same count, which stay whole on the slab but are arranged anew, and its energy is taken against the layer alone, as its own search arranged it, which needn't be the lowest way. What is added can squeeze the spectators into the rest of a small cell, which can cost more than on a wide face at this coverage. Only a metal atom that is added, bare or in a complex, may bond to spectators, and not if one of its ligands is their like. Any other bond to one counts as another species, and so as another step. Whether such a layer would form, or last at a process's temperature, isn't tested here. Each reactant and product is at its lowest found, in a cell of its own with the whole layer. But SiH4* was sought by landing the free molecule, so a lower form may lie behind a barrier. A path may pass through such a form, and the values still count from the given one.", "the_layer_alone_in_rev-vdW-DF2": {"copies_by_their_bonds": {"N to 1 Si and 1 Ti": 3, "N to 1 Si": 2}}, "search": "The learned potential PET-MAD began 18 scans and 40 guesses with the bonds half made, tried tops in 96 further arrangements of the spectators, and refined the lowest. DFT tried 3 of its lowest paths, and a lower one may exist. Moves between sites, of the spectators too, are taken to be faster than the step.", "known_errors": ["Against 15 barriers of small molecules on Ru, Rh, Ir and NiAl, derived from measurements (three are those of functionals that match molecular beams, one of them RPBE), the mean absolute error was 0.41 eV (46% of the mean size) in rev-vdW-DF2, 0.50 (55%) in r²SCAN+rVV10, 0.35 (39%) in optB88-vdW and 0.16 (18%) in RPBE. On average rev-vdW-DF2 put the 7 from the gas 0.56 eV (77%) too low, the 5 splittings on the surface 0.29 eV (31%) too low and the 3 recombinations 0.28 eV (22%) too high. In rev-vdW-DF2, 29 differences between them of over 0.2 eV (0.87 on average) were 58% off, and 86% had the right sign. So rev-vdW-DF2 missed our pass mark (0.2 eV and 25%, with differences under 50% off and 85% right in sign). RPBE met it. Trends between faces are barely tested. No measured case had a halogen, a precursor or a large ligand, or was on Mo or a silicide.", "That check is of clean faces. Among spectators only two values were checked, water's binding among O on Ru and CO's barrier to burning among O on Rh (with 0.44 of a layer, against the measured 0.5), and the mean absolute error was 0.18 eV (20% of the mean size) in rev-vdW-DF2, 0.33 (37%) in r²SCAN+rVV10, 0.18 (21%) in optB88-vdW and 0.27 (30%) in RPBE. These are too few for a pass.", "A lower arrangement may exist. A fragment that is no step's reactant has seldom had such a start.", "Of 161 random states and tops on covered faces, a search twice as long from another seed found one lower by over 0.1 eV for 29 (18%), by 1.12 eV at most, and only a higher one for 25. It found one for 1 of the 2 that had none.", "In 14 random cases with no spin in the narrower cells, VASP's r²SCAN+rVV10 gave the saddles' heights over their two ends within 0.008 eV of this program's on average (1.0% of their mean size), and 0.04 eV at worst."], "outcome": "On the lowest proposed path DFT found no saddle, and its start relaxed straight to the products. The top is no stationary point: DFT relaxed it with its reacting coordinates held where PET-MAD's path was highest, and with springs on any other bond within the adsorbate that was about to part.", "top_above_the_reactants_eV": {"covered": {"rev-vdW-DF2": 0.49, "r²SCAN+rVV10": 0.41, "optB88-vdW": 0.62, "RPBE": 1.14, "range": "0.73 eV, 110% of their mean size (0.21 eV without RPBE)"}}, "top_above_the_free_molecule_eV": {"covered": {"rev-vdW-DF2": 0.25, "r²SCAN+rVV10": 0.17, "optB88-vdW": 0.31, "RPBE": 1.28, "range": "1.11 eV, 221% of their mean size (0.14 eV without RPBE)", "signs": "agree"}, "clean": {"r²SCAN+rVV10": -0.36, "optB88-vdW": -0.3, "RPBE": 0.18}}, "top_above_the_products_eV": {"covered": {"rev-vdW-DF2": 0.82, "r²SCAN+rVV10": 0.8, "optB88-vdW": 0.82, "RPBE": 0.88, "range": "0.08 eV, 10% of their mean size (0.02 eV without RPBE)"}, "clean": {"r²SCAN+rVV10": 0.37, "optB88-vdW": 0.3, "RPBE": 0.28}}, "reaction_energy_eV": {"covered": {"rev-vdW-DF2": -0.33, "r²SCAN+rVV10": -0.39, "optB88-vdW": -0.2, "RPBE": 0.26, "range": "0.65 eV, 220% of their mean size (0.19 eV without RPBE)", "signs": "differ, but only by RPBE's"}}, "rates": {"about": "By transition-state theory, at kT/h over the highest in free energy of the top and the two sides, with no tunnelling, diffusion or count of equivalent paths. Where two fragments meet, a constant is per site, and is to be multiplied by both coverages. The adsorbate's atoms vibrate harmonically on a rigid slab, with imaginary modes and those under 50 cm⁻¹ raised to that, which understates the entropy of what is loosely bound. They leave out the layer's own vibrations and the entropy of its arrangements.", "°C": [200, 300, 400], "forward": {"rev-vdW-DF2_zero_point_change_to_the_top_eV": -0.01, "rev-vdW-DF2_prefactor_over_the_top_at_300_°C_per_s": "2.4e+10", "log10_rate_constant_per_s": {"rev-vdW-DF2": [5.4, 6.2, 6.8], "r²SCAN+rVV10": [6.2, 6.9, 7.4], "optB88-vdW": [4.0, 5.0, 5.8], "RPBE": [-1.5, 0.5, 1.9], "range": [7.7, 6.4, 5.5], "range_without_RPBE": [2.2, 1.9, 1.6]}}, "backward": {"rev-vdW-DF2_zero_point_change_to_the_top_eV": -0.01, "rev-vdW-DF2_prefactor_over_the_top_at_300_°C_per_s": "7.5e+12", "log10_rate_constant_per_s": {"rev-vdW-DF2": [4.3, 5.8, 6.9], "r²SCAN+rVV10": [4.4, 5.9, 7.0], "optB88-vdW": [4.2, 5.8, 6.9], "RPBE": [3.7, 5.3, 6.5], "range": [0.7, 0.6, 0.5], "range_without_RPBE": [0.2, 0.1, 0.1]}}, "from_the_gas": {"about": "Of an ideal gas that is trapped at every collision, and then either leaves or takes this step, on 15 sites a nm². It assumes a free way to where the path begins, which may be a ready hole in the layer, so the real chance may be orders of magnitude lower.", "collisions_per_site_and_s_at_10_Pa": [14000.0, 13000.0, 12000.0], "log10_chance_per_collision_if_the_way_in_is_free": {"rev-vdW-DF2": [-6.2, -5.6, -5.2], "r²SCAN+rVV10": [-5.4, -4.9, -4.6], "optB88-vdW": [-6.8, -6.1, -5.6], "RPBE": [-17.2, -14.7, -12.9], "range": [11.8, 9.8, 8.3], "range_without_RPBE": [1.4, 1.2, 1.0]}}}, "in_rev-vdW-DF2": {"apart": {"SiH4*": "it lies clear of the slab", "H*": "H to 1 Si and 1 Ti", "SiH3*": "Si to 1 Si and 1 Ti; H to 1 Ti"}, "along_the_path": {"top": {"eV_against_the_top_on_the_structures_mesh": 0.0, "parting_Si1–H3_Å": 1.66, "bonded": "Si to 1 Si and 1 Ti; H to 1 Ti"}, "after": {"eV_against_the_top_on_the_structures_mesh": -0.04, "parting_Si1–H3_Å": 2.06, "bonded": "Si to 1 Si and 1 Ti; H to 1 Si and 1 Ti"}}, "at_the_top": {"bonds_to_the_slab_Å": {"Si1–Si(s)": [2.76], "Si1–Ti(s)": [2.79], "H3–Ti(s)": [1.86]}, "own_bonds_Å": {"Si1–H2": 1.5, "Si1–H3": 1.66, "Si1–H4": 1.5, "Si1–H5": 1.51}, "bader_charge_e": -0.34, "bader_charges_e": {"Si1": 2.2, "H2": -0.65, "H3": -0.59, "H4": -0.66, "H5": -0.65}, "work_function_eV": {"the_layer_alone": 3.29, "with_it": 3.43}, "wavenumbers_cm-1": "99 121 171 297 409 476 596 845 911 933 1004 1467 2067 2093 2133", "to_the_nearest_spectators_Å": ["H2–H(l) 1.92", "Si1–H(l) 3.02", "H5–H(l) 3.06"], "structure_Å": "Si1 0.00 0.00 1.57; H2 -1.16 0.83 2.03; H3 1.10 -0.22 0.35; H4 -0.31 -1.37 2.10; H5 1.13 0.45 2.45; Ti(s) 0.25 0.42 -1.17; Si(s) -1.47 -1.30 -0.37; H(l) -2.20 2.33 1.46; H(l) 0.80 -2.84 0.95; H(l) 3.86 0.90 1.13"}}, "notes": ["The clean face's top is no saddle.", "The two faces' tops are bound in unlike ways, so their difference includes a change of path.", "In RPBE the reactant lies above the free molecule at this structure, so barriers and rates from that state mean little there."], "doubts": ["The barrier to getting through the layer from the gas has no estimate here, and may be what limits this step.", "Some of these results are doubtful; see the notes after them."], "notes_on_the_results": {"doubts": ["In rev-vdW-DF2 1 of 6 starts of SiH4* didn't stay as they were. The lowest of those became SiH3* + H*, 0.27 eV above the given state, which may be short-lived.", "On PET-MAD 7 of 56 starts of SiH4* broke up, so it may split where it reaches the slab, as most of those starts put it in a ready hole in the layer. Its state is only the lowest that stayed whole."]}, "run_times": ["a search for a fragment's layers with the learned potential PET-MAD (180 atoms): 5,243 s on 16 vCPUs (AMD EPYC).", "anneals by molecular dynamics, and relaxations with a learned potential, and not DFT (117 atoms): 127 s on one shared H100.", "relaxations with a learned potential, and not DFT (117 atoms): 2 s on one shared H100.", "rev-vdW-DF2 relaxation of a slab in our DFT code, 5 runs (117 atoms): 136 to 428 s each on 16 vCPUs (AMD EPYC).", "rev-vdW-DF2 single point on a slab in our DFT code, with a search for lower electronic states, 3 runs (117 to 122 atoms): 78 to 309 s each on 16 vCPUs (AMD EPYC, Intel Xeon).", "a search for a fragment's poses with the learned potential PET-MAD (77 atoms): 201 s on 16 vCPUs (AMD EPYC).", "a search for a step's saddles with the learned potential PET-MAD, 2 runs (77 to 122 atoms): 1,194 to 2,988 s each on 16 vCPUs (AMD EPYC, Intel Xeon).", "a search for a fragment's poses among spectators with the learned potential PET-MAD (122 atoms): 924 s on 16 vCPUs (AMD EPYC).", "rev-vdW-DF2 search for a saddle and its ends in our DFT code, with the learned potential PET-MAD choosing the steps (122 atoms): 949 s on 16 vCPUs (AMD EPYC).", "r²SCAN+rVV10 single point on a slab in our DFT code, with a search for lower electronic states, 2 runs (117 to 122 atoms): 179 to 234 s each on 16 vCPUs (AMD EPYC, Intel Xeon).", "optB88-vdW single point on a slab in our DFT code, with a search for lower electronic states, 2 runs (117 to 122 atoms): 56 to 63 s each on 16 vCPUs (AMD EPYC).", "RPBE single point on a slab in our DFT code, with a search for lower electronic states, 2 runs (117 to 122 atoms): 32 to 45 s each on 16 vCPUs (AMD EPYC).", "rev-vdW-DF2 force constants of an adsorbate by finite differences in our DFT code (122 atoms): 409 s on 16 vCPUs (AMD EPYC)."]}